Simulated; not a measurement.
{"material": "TaB on Ge(001)", "family": "metallic compounds on silicon and germanium", "design": {"semiconductor": "Ge", "face": "(001)", "contact": "TaB"}, "name": "TaB on Ge(001)", "semiconductor": "Ge", "semiconductor_face": "(001)", "contact": "TaB", "contact_structure": "relaxed from COD 2310099", "contact_space_group": "Cmcm", "spin": "none, so any magnetic order is left out", "terminating_element": null, "segregated_element": null, "method": "Periodic cells of alternating semiconductor and contact, each with two interfaces and its own orientation of the contact, which takes the strain. The learned potential PET-MAD chose each cell's endings and arrangement. Our DFT code then relaxed all but the semiconductor's middle in r²SCAN (PAW, 480 eV). A barrier joins r²SCAN's Fermi level to the bulk's HSE06 band edges through the electrostatic potential in that middle, with spin–orbit coupling in the valence edge. It and the interface energy are means of the cell's two interfaces. The interface energy is against the bulk semiconductor and the strained contact, whose strain energy is the learned potential's, at the chemical potentials given, which are in the middle of any range that is left free, and against the pure element for any added atoms. That with no reservoir has each cell at the potentials that favour it least, of those that the two crystals allow. A relaxation has settled once its forces are under 0.12 eV/Å and the next step promises under 0.03 eV, or once they are under 0.35 eV/Å and two steps have gained under 0.03 eV.", "check_against_measurements": {"summary": "This method failed its comparison with measurements on such contacts. Against published barriers of 12 compound contacts on Si and Ge, half of them sputtered nitrides and most with one reading, it was 0.30 eV off (root mean square). The difference between two contacts was 0.36 eV off, which is worse than the 0.26 eV of predicting none, and had the right sign in only 7 of 18 pairs that differ by 0.2 eV or more. Three of the nitrides, including the worst miss, had an amorphous layer at the interface, which the calculation lacks, but it fails without them too. SiGe and interface energies are unchecked. So these values are this method's, and aren't known to be a real contact's.", "properties": {}}, "known_limit": "In the comparison with measurements, six of the seven contacts on Ge whose electron barriers were calculated under 0.35 eV measure 0.49 to 0.60 eV. So a low calculated electron barrier on Ge, or a high one for holes, is probably not a real contact's.", "notes": ["with one cell, the barrier is that of the arrangement found, and another search could give a different one", "every interface is clean and at 0 K; the search lets the outer 3 to 4 Å of each crystal mix, which for a reactive metal can take up most or all of the contact, as that may be only 11 Å thick", "the search is short and can miss the lowest arrangement, and the barriers have no image lowering or band bending", "the k-mesh is shifted to leave out the zone's centre, so states at a band's very edge aren't sampled; a negative barrier means that the Fermi level lies in the band, and its size is rough", "VASP supplied the band edges' small steps from the k-mesh to the true extrema, and the spin–orbit shift"], "caution": "Some of these results are doubtful; see the notes after them.", "electron_barrier_eV": 0.71, "hole_barrier_eV": -0.06, "hse06_band_gap_eV": 0.65, "interface_energy_J_per_m2": 1.93, "interface_energy_with_no_reservoir_J_per_m2": 1.93, "values_are": "means over the cells", "cells_without_a_result": 0, "barrier_standard_error_eV": 0.14, "barrier_standard_error_is": "from the 0.14 eV by which such a contact's cells usually scatter", "chemical_potentials_against_the_elements_eV": {"Ge": 0.0, "Ta": -0.88, "B": -0.88}, "cells": [{"contact_face": "(010)", "contact_strains_percent": [0.6, -3.2], "area_angstrom2": 80.5, "formula": "B48Ge83Ta48", "electron_barrier_eV": 0.71, "hole_barrier_eV": -0.06, "interface_energy_J_per_m2": 1.93, "depth_of_the_deepest_atom_whose_bonding_differs_from_the_bulks_angstrom": 4.1, "k_mesh": [4, 4, 1], "largest_force_eV_per_angstrom": 0.081, "relaxation_settled": true, "thickest_mixed_layer_angstrom": 0.0, "contact_atoms": 96, "contact_atoms_over_3.6_angstrom_from_the_semiconductors": 66, "structure_from_the_learned_potential": {"lattice_angstrom": [[4.013, 8.027, 0.0], [-8.027, 4.013, 0.0], [1.787, 3.923, 36.635]], "species": ["Ta", "Ta", "Ta", "Ta", "Ta", "Ta", "Ta", "Ta", "B", "B", "B", "B", "B", "B", "B", "B", "B", "B", "B", "B", "B", "B", "B", "B", "Ta", "Ta", "Ta", "Ta", "Ta", "Ta", "Ta", "Ta", "Ge", "Ge", "Ge", "Ge", "Ge", "Ge", "Ge", "Ge", "Ge", "Ge", "Ge", "Ge", "Ge", "Ge", "Ge", "Ge", "Ge", "Ge", "Ge", "Ge", "Ge", "Ge", "Ge", "Ge", "Ge", "Ge", "Ge", "Ge", "Ge", "Ge", "Ge", "Ge", "Ge", "Ge", "Ge", "Ge", "Ge", "Ge", "Ge", "Ge", "Ge", "Ge", "Ge", "Ge", "Ge", "Ge", "Ge", "Ge", "Ge", "Ge", "Ge", "Ge", "Ge", "Ge", "Ge", "Ge", "Ge", "Ge", "Ge", "Ge", "Ge", "Ge", "Ge", "Ge", "Ge", "Ge", "Ge", "Ge", "Ge", "Ge", "Ge", "Ge", "Ge", "Ge", "Ge", "Ge", "Ge", "Ge", "Ge", "Ge", "Ge", "Ge", "Ge", "Ta", "Ta", "Ta", "Ta", "Ta", "Ta", "Ta", "Ta", "B", "B", "B", "B", "B", "B", "B", "B", "B", "B", "B", "B", "B", "B", "B", "B", "Ta", "Ta", "Ta", "Ta", "Ta", "Ta", "Ta", "Ta", "Ta", "Ta", "Ta", "Ta", "Ta", "Ta", "Ta", "Ta", "B", "B", "B", "B", "B", "B", "B", "B", "B", "B", "B", "B", "B", "B", "B", "B", "Ta", "Ta", "Ta", "Ta", "Ta", "Ta", "Ta", "Ta"], "cartesian_positions_angstrom": [[2.354, 6.973, -13.734], [-2.667, 1.961, -13.723], [-4.666, 7.968, -13.716], [-3.668, 4.966, -13.72], [-1.659, 8.975, -13.717], [-0.651, 5.964, -13.713], [-6.684, 3.973, -13.707], [0.342, 2.964, -13.7], [1.359, 4.972, -12.968], [-1.669, 3.973, -12.964], [-3.663, 9.99, -12.959], [-4.682, 2.965, -12.962], [0.352, 7.96, -12.954], [-0.666, 0.962, -12.95], [-2.65, 6.95, -12.941], [-5.677, 5.972, -12.928], [1.845, 8.472, -11.999], [2.882, 5.469, -11.982], [-1.146, 7.458, -11.989], [-2.173, 10.501, -11.984], [-4.162, 6.451, -11.986], [-3.197, 3.475, -11.971], [0.841, 1.459, -11.968], [-0.143, 4.475, -11.947], [-0.148, 9.473, -11.187], [-3.149, 8.451, -11.191], [1.876, 3.501, -11.143], [3.797, 7.482, -11.158], [-1.228, 2.481, -11.15], [0.927, 6.459, -11.116], [-5.202, 4.466, -11.134], [-2.137, 5.438, -11.098], [0.74, 1.605, -9.7], [-2.202, 10.311, -9.682], [-4.142, 6.488, -9.706], [-1.029, 7.401, -9.593], [-2.718, 1.658, -9.03], [-1.894, 4.038, -8.674], [2.271, 7.272, -8.671], [1.861, 4.658, -8.644], [-5.923, 4.141, -8.209], [0.045, 7.975, -7.293], [-3.922, 8.114, -7.455], [0.009, 4.074, -7.125], [-3.799, 4.074, -7.017], [3.995, 7.903, -6.956], [0.0, 9.996, -5.713], [-4.004, 6.182, -5.736], [-3.99, 9.886, -5.635], [-0.014, 2.026, -5.702], [-0.014, 6.035, -5.67], [2.007, 6.02, -4.257], [-2.007, 2.007, -4.257], [-2.007, 6.02, -4.257], [-2.007, 10.033, -4.257], [-6.02, 6.02, -4.257], [2.007, 8.027, -2.838], [-2.007, 4.013, -2.838], [-2.007, 8.027, -2.838], [-6.02, 4.013, -2.838], [-6.02, 8.027, -2.838], [-4.013, 8.027, -1.419], [0.0, 0.0, -1.419], [0.0, 4.013, -1.419], [0.0, 8.027, -1.419], [-4.013, 4.013, -1.419], [-4.013, 10.033, 0.0], [0.0, 2.007, 0.0], [0.0, 6.02, 0.0], [0.0, 10.033, 0.0], [-4.013, 6.02, 0.0], [-2.007, 6.02, 1.419], [-2.007, 10.033, 1.419], [-6.02, 6.02, 1.419], [2.007, 6.02, 1.419], [-2.007, 2.007, 1.419], [-2.007, 8.027, 2.838], [-6.02, 4.013, 2.838], [-6.02, 8.027, 2.838], [2.007, 8.027, 2.838], [-2.007, 4.013, 2.838], [0.0, 4.013, 4.257], [0.0, 8.027, 4.257], [-4.013, 4.013, 4.257], [-4.013, 8.027, 4.257], [0.0, 0.0, 4.257], [0.104, 6.026, 5.673], [-0.117, 10.032, 5.683], [-3.988, 6.016, 5.656], [-3.997, 10.033, 5.752], [-0.049, 2.002, 5.664], [-1.918, 6.036, 7.006], [-6.03, 5.972, 7.027], [-2.121, 2.001, 7.028], [2.05, 6.036, 7.232], [-2.034, 10.032, 7.292], [-2.037, 4.035, 8.379], [-5.983, 7.913, 8.518], [-1.975, 7.897, 8.609], [2.012, 8.134, 8.597], [-6.086, 4.111, 8.682], [-0.051, 3.33, 9.679], [-3.957, 4.718, 9.817], [-3.99, 7.314, 9.925], [0.051, 7.874, 10.058], [-0.101, 0.803, 10.041], [-2.515, 10.653, 11.81], [-0.318, 9.548, 11.796], [0.729, 6.256, 11.83], [-4.255, 8.934, 11.883], [-3.075, 3.792, 11.907], [-0.596, 4.08, 11.908], [-0.894, 0.788, 12.592], [-2.815, 6.837, 12.645], [-5.901, 5.888, 12.681], [-1.877, 8.945, 14.08], [2.114, 6.846, 14.095], [-2.908, 1.886, 14.095], [-0.824, 5.863, 14.118], [-6.904, 3.842, 14.145], [0.102, 2.856, 14.152], [-3.88, 4.882, 14.179], [-4.894, 7.88, 14.196], [0.132, 7.89, 14.935], [-2.872, 6.893, 14.965], [-5.905, 5.866, 14.966], [-4.886, 2.876, 14.98], [1.137, 4.859, 14.978], [-3.895, 9.895, 14.985], [-1.878, 3.87, 14.983], [-0.888, 0.855, 14.986], [-1.376, 7.394, 15.909], [1.629, 8.384, 15.91], [0.62, 1.354, 15.94], [-4.388, 6.379, 15.958], [-2.383, 10.39, 15.961], [-3.382, 3.365, 15.966], [-0.376, 4.368, 15.966], [2.629, 5.381, 15.973], [-0.371, 9.387, 16.707], [0.625, 6.386, 16.707], [-2.374, 5.385, 16.71], [-3.378, 8.389, 16.712], [3.63, 7.381, 16.715], [-1.385, 2.361, 16.716], [-5.396, 4.37, 16.72], [1.625, 3.364, 16.724], [-1.376, 7.386, 18.548], [-0.376, 4.375, 18.548], [2.633, 5.377, 18.548], [-4.388, 6.381, 18.547], [-3.386, 3.37, 18.548], [1.628, 8.386, 18.55], [0.625, 1.361, 18.551], [-2.382, 10.392, 18.548], [-2.382, 5.378, 19.295], [-1.379, 2.366, 19.296], [1.631, 3.37, 19.297], [-5.391, 4.372, 19.297], [-0.375, 9.39, 19.297], [0.627, 6.38, 19.297], [3.638, 7.382, 19.299], [-3.386, 8.388, 19.297], [-0.878, 5.881, 20.335], [0.126, 2.869, 20.335], [-4.891, 7.887, 20.338], [-3.887, 4.875, 20.337], [-2.883, 1.864, 20.338], [2.132, 6.883, 20.34], [-6.897, 3.871, 20.338], [-1.881, 8.889, 20.337], [-1.88, 3.872, 21.08], [-0.877, 0.861, 21.086], [-5.892, 5.879, 21.083], [-4.888, 2.868, 21.084], [0.127, 7.887, 21.086], [1.129, 4.878, 21.084], [-3.888, 9.892, 21.087], [-2.885, 6.884, 21.083]]}, "structure_relaxed_in_r2scan": {"lattice_angstrom": [[4.013, 8.027, 0.0], [-8.027, 4.013, 0.0], [1.779, 3.891, 36.67]], "species": ["Ta", "Ta", "Ta", "Ta", "Ta", "Ta", "Ta", "Ta", "B", "B", "B", "B", "B", "B", "B", "B", "B", "B", "B", "B", "B", "B", "B", "B", "Ta", "Ta", "Ta", "Ta", "Ta", "Ta", "Ta", "Ta", "Ge", "Ge", "Ge", "Ge", "Ge", "Ge", "Ge", "Ge", "Ge", "Ge", "Ge", "Ge", "Ge", "Ge", "Ge", "Ge", "Ge", "Ge", "Ge", "Ge", "Ge", "Ge", "Ge", "Ge", "Ge", "Ge", "Ge", "Ge", "Ge", "Ge", "Ge", "Ge", "Ge", "Ge", "Ge", "Ge", "Ge", "Ge", "Ge", "Ge", "Ge", "Ge", "Ge", "Ge", "Ge", "Ge", "Ge", "Ge", "Ge", "Ge", "Ge", "Ge", "Ge", "Ge", "Ge", "Ge", "Ge", "Ge", "Ge", "Ge", "Ge", "Ge", "Ge", "Ge", "Ge", "Ge", "Ge", "Ge", "Ge", "Ge", "Ge", "Ge", "Ge", "Ge", "Ge", "Ge", "Ge", "Ge", "Ge", "Ge", "Ge", "Ge", "Ge", "Ta", "Ta", "Ta", "Ta", "Ta", "Ta", "Ta", "Ta", "B", "B", "B", "B", "B", "B", "B", "B", "B", "B", "B", "B", "B", "B", "B", "B", "Ta", "Ta", "Ta", "Ta", "Ta", "Ta", "Ta", "Ta", "Ta", "Ta", "Ta", "Ta", "Ta", "Ta", "Ta", "Ta", "B", "B", "B", "B", "B", "B", "B", "B", "B", "B", "B", "B", "B", "B", "B", "B", "Ta", "Ta", "Ta", "Ta", "Ta", "Ta", "Ta", "Ta"], "cartesian_positions_angstrom": [[2.368, 6.992, -13.744], [-2.658, 1.982, -13.733], [-4.658, 7.992, -13.739], [-3.657, 4.982, -13.738], [-1.653, 8.998, -13.751], [-0.642, 5.978, -13.733], [-6.671, 3.99, -13.742], [0.351, 2.987, -13.72], [1.368, 4.993, -12.946], [-1.662, 3.989, -12.946], [-3.653, 10.008, -12.968], [-4.671, 2.988, -12.951], [0.364, 7.981, -12.951], [-0.659, 0.983, -12.95], [-2.643, 6.977, -12.962], [-5.664, 5.986, -12.941], [1.856, 8.493, -11.993], [2.895, 5.486, -11.979], [-1.139, 7.478, -12.027], [-2.165, 10.524, -12.018], [-4.145, 6.475, -12.002], [-3.183, 3.5, -11.955], [0.849, 1.481, -11.981], [-0.136, 4.492, -11.95], [-0.164, 9.475, -11.188], [-3.125, 8.481, -11.194], [1.888, 3.53, -11.143], [3.829, 7.496, -11.182], [-1.212, 2.497, -11.126], [0.919, 6.477, -11.091], [-5.196, 4.491, -11.122], [-2.117, 5.475, -11.09], [0.75, 1.648, -9.651], [-2.234, 10.36, -9.67], [-4.131, 6.553, -9.645], [-0.993, 7.414, -9.531], [-2.806, 1.667, -9.03], [-1.898, 4.059, -8.697], [2.241, 7.239, -8.704], [1.828, 4.605, -8.647], [-5.935, 4.168, -8.159], [0.007, 7.971, -7.233], [-4.04, 8.057, -7.36], [-0.022, 4.073, -7.13], [-3.793, 4.049, -7.017], [3.951, 7.892, -6.981], [-0.001, 9.991, -5.7], [-4.007, 6.136, -5.7], [-3.987, 9.892, -5.644], [-0.024, 2.025, -5.711], [-0.005, 6.023, -5.661], [2.007, 6.02, -4.257], [-2.007, 2.007, -4.257], [-2.007, 6.02, -4.257], [-2.007, 10.033, -4.257], [-6.02, 6.02, -4.257], [2.007, 8.027, -2.838], [-2.007, 4.013, -2.838], [-2.007, 8.027, -2.838], [-6.02, 4.013, -2.838], [-6.02, 8.027, -2.838], [-4.013, 8.027, -1.419], [0.0, 0.0, -1.419], [0.0, 4.013, -1.419], [0.0, 8.027, -1.419], [-4.013, 4.013, -1.419], [-4.013, 10.033, 0.0], [0.0, 2.007, 0.0], [0.0, 6.02, 0.0], [0.0, 10.033, 0.0], [-4.013, 6.02, 0.0], [-2.007, 6.02, 1.419], [-2.007, 10.033, 1.419], [-6.02, 6.02, 1.419], [2.007, 6.02, 1.419], [-2.007, 2.007, 1.419], [-2.007, 8.027, 2.838], [-6.02, 4.013, 2.838], [-6.02, 8.027, 2.838], [2.007, 8.027, 2.838], [-2.007, 4.013, 2.838], [0.0, 4.013, 4.257], [0.0, 8.027, 4.257], [-4.013, 4.013, 4.257], [-4.013, 8.027, 4.257], [0.0, 0.0, 4.257], [0.095, 6.029, 5.664], [-0.109, 10.039, 5.678], [-3.992, 6.018, 5.651], [-3.99, 10.036, 5.733], [-0.046, 2.005, 5.664], [-1.923, 6.061, 6.988], [-6.03, 5.992, 7.025], [-2.12, 2.016, 7.021], [2.058, 6.05, 7.194], [-2.034, 10.054, 7.274], [-2.03, 4.066, 8.357], [-5.974, 7.942, 8.498], [-1.976, 7.928, 8.58], [2.006, 8.132, 8.558], [-6.102, 4.134, 8.685], [-0.042, 3.371, 9.651], [-3.955, 4.732, 9.783], [-3.975, 7.317, 9.881], [0.046, 7.876, 10.013], [-0.135, 0.853, 9.985], [-2.499, 10.588, 11.833], [-0.288, 9.549, 11.758], [0.723, 6.283, 11.805], [-4.284, 8.919, 11.865], [-3.077, 3.814, 11.89], [-0.595, 4.085, 11.901], [-0.899, 0.756, 12.476], [-2.784, 6.818, 12.61], [-5.908, 5.865, 12.688], [-1.867, 8.928, 14.051], [2.122, 6.854, 14.056], [-2.88, 1.862, 14.056], [-0.822, 5.843, 14.104], [-6.914, 3.838, 14.127], [0.105, 2.832, 14.135], [-3.891, 4.879, 14.165], [-4.898, 7.841, 14.185], [0.138, 7.871, 14.936], [-2.871, 6.881, 14.965], [-5.903, 5.852, 14.987], [-4.889, 2.869, 14.96], [1.146, 4.842, 14.95], [-3.892, 9.877, 14.967], [-1.877, 3.856, 14.968], [-0.891, 0.842, 14.991], [-1.366, 7.385, 15.893], [1.634, 8.368, 15.894], [0.618, 1.335, 15.945], [-4.386, 6.364, 15.969], [-2.38, 10.372, 15.924], [-3.38, 3.347, 15.92], [-0.368, 4.354, 15.931], [2.632, 5.368, 15.934], [-0.367, 9.372, 16.696], [0.63, 6.37, 16.701], [-2.365, 5.364, 16.709], [-3.379, 8.38, 16.718], [3.631, 7.363, 16.718], [-1.384, 2.35, 16.718], [-5.392, 4.346, 16.728], [1.624, 3.362, 16.731], [-1.374, 7.372, 18.544], [-0.373, 4.361, 18.549], [2.633, 5.364, 18.548], [-4.385, 6.368, 18.547], [-3.383, 3.354, 18.546], [1.629, 8.372, 18.552], [0.624, 1.346, 18.548], [-2.38, 10.378, 18.546], [-2.378, 5.365, 19.304], [-1.378, 2.353, 19.308], [1.632, 3.357, 19.305], [-5.392, 4.359, 19.307], [-0.376, 9.377, 19.307], [0.628, 6.366, 19.308], [3.638, 7.368, 19.308], [-3.384, 8.374, 19.303], [-0.875, 5.866, 20.34], [0.128, 2.855, 20.34], [-4.891, 7.872, 20.344], [-3.883, 4.863, 20.34], [-2.88, 1.85, 20.343], [2.134, 6.869, 20.346], [-6.895, 3.856, 20.341], [-1.878, 8.875, 20.342], [-1.877, 3.858, 21.099], [-0.875, 0.846, 21.102], [-5.893, 5.865, 21.09], [-4.884, 2.85, 21.101], [0.126, 7.872, 21.1], [1.129, 4.864, 21.103], [-3.886, 9.878, 21.103], [-2.882, 6.871, 21.096]]}}], "notes_on_the_results": {"notes": ["at hole barriers under 0.02 eV the Fermi level is inside r²SCAN's own valence band, whose holes may hold the barrier up"]}, "run_times": ["structure search with the learned potential PET-MAD, 3 runs (167 to 188 atoms): 773 to 1,026 s each on 16 vCPUs (AMD EPYC).", "r²SCAN relaxation in our DFT code (179 atoms): 380 s on 16 vCPUs (Intel Xeon).", "r²SCAN single point in our DFT code (179 atoms): 234 s on 60 vCPUs (AMD EPYC)."]}